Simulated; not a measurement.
{"formula": "La3O3S", "space_group": "R-3", "property": "band gap", "method": {"name": "HSE06, without phonons or spin–orbit coupling, but for the values that name the coupling", "program": "dft"}, "notes": ["HSE06's band edges were sought on its k-mesh, at points where the ground state's bands lie at or near their edges, and where its own levels pointed to a narrower gap. So a place that symmetry doesn't fix is usually taken from those bands, and is only rough.", "Coordinates of k are in the reciprocal axes of the conventional cell."], "structure": {"cell": {"a": 7.016, "c": 20.788}, "sites": [["La", "18f", 0.0003, 0.3334, 0.26], ["O", "18f", 0.0007, 0.6684, 0.6235], ["S", "6c", 0, 0, 0.1667]], "relaxed_in": "r²SCAN", "starting_structure": "a calculated one from the Alexandria database"}, "values": {"band_gap_eV": 0.89, "gap_type": "indirect", "valence_top_at": "near k = (0.33, −0.03, 1.44)", "conduction_bottom_at": "zone-boundary point k = (0, 0, 1.5)", "least_direct_gap_eV": 1.05, "least_direct_gap_at": "zone-boundary point k = (0, 0, 1.5)", "band_gap_with_spin_orbit_eV": 0.89}, "ground_state": {"method": "r²SCAN", "program": "dft", "energy_above_hull_meV_per_atom": 20, "band_gap_eV": 0.41, "magnetic_order": "none"}, "notes_on_the_results": {"notes": ["Spin–orbit coupling doesn't change the gap in r²SCAN on this structure, and so is taken not to change HSE06's."], "on_the_method": {"known_error": "In our tests on 27 semiconductors to which it gave under 1 eV, HSE06 missed the measured gap by 0.2 eV on average."}}, "run_times": {"this_property": ["HSE06 single point with band energies (14 atoms, 4×4×4 k-mesh, bands at 2 k-points): 36 s on 16 vCPUs (AMD EPYC).", "r²SCAN+SOC single point with band energies (14 atoms, 4×4×4 k-mesh, with a search for the band edges over many further k-points): 24 s on 16 vCPUs (AMD EPYC).", "Together these used 16 vCPU-minutes.", "Of these, the runs added for a study of the band edges with spin–orbit coupling (methods run: r²SCAN+SOC) used 6.4 vCPU-minutes.", "A calculation may also rest on runs that weren't added for it."]}}